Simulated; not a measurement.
{"formula": "K2In3", "space_group": "I4/mmm", "property": "relaxed structure and formation energy", "method": {"name": "r²SCAN", "program": "dft", "known_error": "On alloys and other crystals with few anions or none in our tests, it missed measured formation enthalpies by 0.05 eV per atom and volumes by 1.5% on average. Its competing phases and elements may have used any of our builds. Put on one zero, their energies agreed within 0.13 meV per atom in nine of ten, but about one magnetic run in fifty ended in another state."}, "notes": ["A learned potential took the relaxation's first steps, and DFT finished it. No distortion of lower symmetry was looked for, except any that an order of spins or orbitals brings, so the crystal may be unstable against one.", "The hull is built from a list of measured and predicted phases of these elements, in the same method. Most of those were relaxed by a learned potential and then loosely by DFT, which in a few left the potential's cell as it was.", "A label such as K1 counts that element's sites, in the structure's order.", "The formation energy is relative to bcc K and tetragonal In.", "Our list of phases has no other structure of this formula, so none was compared."], "caution": "Some of these results are doubtful; see the notes after them.", "values": {"formation_energy_eV_per_atom": -0.267, "energy_above_hull_meV_per_atom": 1, "cohesive_energy_eV_per_atom": 2.05, "band_gap_eV": 0.39, "gap_is_direct": false, "least_direct_gap_eV": 0.52, "density_g_per_cm3": 3.92, "volume_Å3_per_atom": 35.81, "magnetic_order": "none", "dimensions_of_bonding": 3, "is_polar": false, "nearest_neighbours_Å": {"In–In": 2.79, "K–K": 3.32, "K–In": 3.64}, "neighbours": {"K1": "8 In (4 at 3.73 and 4 at 4.07 Å) and 4 K at 4.05 Å", "K2": "5 K (1 at 3.32 and 4 at 4.05 Å) and 9 In (1 at 3.64 and 8 at 4.05 Å)", "In1": "4 In at 3.10 Å and 5 K (1 at 3.64 and 4 at 3.73 Å)", "In2": "5 In (1 at 2.79, 2 at 2.87 and 2 at 3.10 Å) and 6 K (4 at 4.05 and 2 at 4.07 Å) [1 more In at 4.06 Å]"}, "lowest_mixture_of_other_formulas": [{"formula": "K8In11", "space_group": "R-3c", "share_of_atoms": 0.76, "formation_energy_eV_per_atom": -0.266, "structure_is_from": "the Materials Project"}, {"formula": "KIn2", "space_group": "Imma", "share_of_atoms": 0.24, "formation_energy_eV_per_atom": -0.273, "structure_is_from": "Alexandria"}], "energy_above_that_mixture_meV_per_atom": 1}, "structure": {"cell": {"a": 6.847, "c": 15.277}, "sites": [["K", "4d", 0, 0.5, 0.25], ["K", "4e", 0, 0, 0.3913], ["In", "4e", 0, 0, 0.1532], ["In", "8i", 0.2964, 0, 0]], "relaxed_in": "r²SCAN", "before_relaxation": {"source": "a calculated one from the Alexandria database", "space_group": "I4/mmm", "cell": {"a": 6.928, "c": 15.333}, "sites": [["K", "4d", 0, 0.5, 0.25], ["K", "4e", 0, 0, 0.3898], ["In", "4e", 0, 0, 0.1548], ["In", "8i", 0.2961, 0, 0]]}}, "notes_on_the_results": {"notes": ["With a gap as narrow as this crystal's, r²SCAN can put the wrong valley lowest, as it does in Ge.", "The relaxed crystal is itself among the listed phases, one built by analogy with a form of Rb₂In₃.", "No moments survive from a start with parallel spins.", "The band gap is indirect, from a point near k = (0.31, 0.31, 0) to a point near k = (0.58, 0.42, 0). At their nearest, the two edges' k-points lie 0.27 Å⁻¹ apart. The least direct gap lies at the zone-boundary point k = (0.5, 0.5, 0.5). Here k is in the reciprocal axes of the conventional cell.", "In r²SCAN, a gap as narrow as this crystal's is often half the real one, or less."]}, "run_times": {"relaxation_and_ground_state": ["The learned potential PET-MAD, first guess at the structure, which DFT may not use (10 atoms): 10 s on 4 vCPUs (AMD EPYC).", "r²SCAN single point (10 atoms, 32 k-points, spin-polarised): 13 s on 4 vCPUs (AMD EPYC).", "r²SCAN relaxation (10 atoms, 75 k-points, 6 steps): 20 s on 4 vCPUs (AMD EPYC).", "r²SCAN relaxation (10 atoms, 147 k-points, 4 steps): 7 s on 16 vCPUs (AMD EPYC).", "r²SCAN single point with band energies (10 atoms, 75 k-points, bands at 62 k-points): 8 s on 16 vCPUs (AMD EPYC).", "r²SCAN single point with band energies, 2 runs (10 atoms, 75 k-points): 12 s (bands at 21 k-points) and 17 s (bands at 48 k-points) on 4 vCPUs (AMD EPYC).", "Together these used 8.8 vCPU-minutes."]}}